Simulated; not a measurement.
{"formula": "CaMgPtSn", "space_group": "Amm2", "property": "relaxed structure and formation energy", "method": {"name": "r²SCAN", "program": "our DFT code", "known_error": "On alloys and other crystals with few anions or none in our tests, it missed measured formation enthalpies by 0.05 eV per atom and volumes by 1.5% on average. Its competing phases and elements may have used any of our builds. Put on one zero, their energies agreed within 0.13 meV per atom in nine of ten, but about one magnetic run in fifty ended in another state."}, "notes": ["A learned potential took the relaxation's first steps, and DFT finished it. No distortion of lower symmetry was looked for, except any that an order of spins or orbitals brings, so the crystal may be unstable against one.", "The values with spin–orbit coupling rest on a further run, with no atom moved. All the others leave it out. In our tests on six compounds, our DFT code and VASP differed by 0.01 eV per atom on average in the coupling's effect on the formation energy.", "The hull is built from a list of measured and predicted phases of these elements, in the same method. Most of those were relaxed by a learned potential and then loosely by DFT, which in a few left the potential's cell as it was.", "In our tests the cohesive energies of 22 transition metals missed by 0.4 eV per atom on average, and a compound carries its elements' errors in proportion.", "The states at the Fermi level are averaged over about 0.1 eV.", "A label such as Ca1 counts that element's sites, in the structure's order.", "The formation energy is relative to fcc Ca, hcp Mg, fcc Pt and grey Sn.", "r²SCAN puts grey tin, the reference for Sn, about 0.1 eV per atom too far below white tin, the metal (against the real difference in Mehl et al., arXiv:2010.07168). So a metal's formation energy can be about 0.1 eV too high for each Sn atom, as our fit to measured intermetallics also finds, with a wide scatter. That changes its energy above the hull only where elemental Sn is a competing phase."], "structure": {"cell": {"a": 7.894, "b": 4.355, "c": 10.407}, "sites": [["Ca", "2a", 0, 0, 0], ["Ca", "2b", 0.5, 0, 0.1296], ["Mg", "4c", 0.1956, 0, 0.7183], ["Pt", "2a", 0, 0, 0.2805], ["Pt", "2b", 0.5, 0, 0.8466], ["Sn", "4c", 0.2998, 0, 0.4153]], "relaxed_in": "r²SCAN", "before_relaxation": {"source": "a calculated one from the Open Quantum Materials Database", "space_group": "Amm2", "cell": {"a": 7.927, "b": 4.392, "c": 10.431}, "sites": [["Ca", "2a", 0, 0, 0], ["Ca", "2b", 0.5, 0, 0.134], ["Mg", "4c", 0.1952, 0, 0.7184], ["Pt", "2a", 0, 0, 0.281], ["Pt", "2b", 0.5, 0, 0.8494], ["Sn", "4c", 0.2994, 0, 0.4198]]}}, "values": {"formation_energy_eV_per_atom": -0.824, "energy_above_hull_meV_per_atom": 31, "cohesive_energy_eV_per_atom": 4.01, "band_gap_eV": 0.0, "states_at_fermi_level_per_eV_per_atom": 0.35, "unenhanced_sommerfeld_coefficient_mJ_per_K2_per_mol_of_atoms": 0.81, "density_g_per_cm3": 7.02, "volume_Å3_per_atom": 22.36, "magnetic_order": "none", "formation_energy_with_spin_orbit_eV_per_atom": -0.809, "band_gap_with_spin_orbit_eV": 0.0, "states_at_fermi_level_with_spin_orbit_per_eV_per_atom": 0.34, "dimensions_of_bonding": 3, "is_polar": true, "nearest_neighbours_Å": {"Mg–Pt": 2.75, "Pt–Sn": 2.75, "Ca–Pt": 2.92}, "neighbours": {"Ca1": "3 Pt (1 at 2.92 and 2 at 3.16 Å), 6 Mg (2 at 3.31 and 4 at 3.51 Å) and 4 Sn at 3.33 Å", "Ca2": "3 Pt (1 at 2.95 and 2 at 3.14 Å), 6 Sn (2 at 3.37 and 4 at 3.50 Å) and 4 Mg at 3.37 Å", "Mg": "3 Pt at 2.75 Å, 1 Mg at 3.09 Å, 3 Sn (2 at 3.10 and 1 at 3.26 Å) and 5 Ca (1 at 3.31, 2 at 3.37 and 2 at 3.51 Å)", "Pt1": "4 Mg at 2.75 Å, 2 Sn at 2.75 Å and 3 Ca (1 at 2.92 and 2 at 3.16 Å)", "Pt2": "2 Mg at 2.75 Å, 4 Sn at 2.78 Å and 3 Ca (1 at 2.95 and 2 at 3.14 Å)", "Sn": "3 Pt (1 at 2.75 and 2 at 2.78 Å), 3 Mg (2 at 3.10 and 1 at 3.26 Å), 1 Sn at 3.16 Å and 5 Ca (2 at 3.33, 1 at 3.37 and 2 at 3.50 Å)"}, "lowest_mixture_of_other_formulas": [{"formula": "CaPtSn", "space_group": "Pnma", "share_of_atoms": 0.45, "formation_energy_eV_per_atom": -1.0, "structure_is_from": "the Materials Project"}, {"formula": "CaMgSn", "space_group": "Pnma", "share_of_atoms": 0.3, "formation_energy_eV_per_atom": -0.65, "structure_is_from": "the Materials Project"}, {"formula": "Mg3Pt2", "space_group": "C2/c", "share_of_atoms": 0.25, "formation_energy_eV_per_atom": -0.82, "structure_is_from": "our own calculations"}], "energy_above_that_mixture_meV_per_atom": 25}, "notes_on_the_results": {"notes": ["The crystal lies 31 meV per atom above another structure of this formula, one from OQMD in space group Cmc2_1. That structure has a formation energy of −0.855 eV per atom and 22.2 Å³ per atom, and is listed with 8 atoms in its primitive cell. On its own mesh of k-points, that structure's gap is zero in r²SCAN.", "No moments survive from a start with parallel spins."]}, "run_times": {"relaxation_and_ground_state": ["The learned potential PET-MAD, first guess at the structure, which DFT may not use (8 atoms): 11 s on 4 vCPUs (Intel Xeon).", "Our DFT code, r²SCAN single point, 4 runs (8 atoms): from 12 s (72 k-points, spin-polarised) to 35 s (540 k-points) on 4 vCPUs (AMD EPYC), summing to 81 s.", "Our DFT code, r²SCAN relaxation, 2 runs (8 atoms): 15 s (240 k-points, 6 steps) and 19 s (540 k-points, 5 steps) on 16 vCPUs (AMD EPYC).", "Our DFT code, r²SCAN single point with band energies (8 atoms, 240 k-points, bands at 244 k-points): 16 s on 16 vCPUs (AMD EPYC).", "Our DFT code, r²SCAN single point with density of states (8 atoms, 108 k-points, 864-point k-mesh for the density of states): 31 s on 4 vCPUs (AMD EPYC).", "Our DFT code, r²SCAN+SOC single point with density of states (8 atoms, 108 k-points, 864-point k-mesh for the density of states): 29 s on 16 vCPUs (AMD EPYC).", "Together these used 29 vCPU-minutes."]}}